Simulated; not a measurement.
{"formula": "MgRhSb", "space_group": "F-43m", "property": "orbital make-up of the electronic states", "method": {"name": "r²SCAN, with Löwdin's projections of the states", "program": "our DFT code", "known_error": "In our tests on 61 crystals, our DFT code and VASP agreed within 0.05 eV on a centre and 1 point on a share nine times in ten, but another choice of orbitals often changes a share by 10 to 60% of itself, and typically moves a centre by 0.1 eV, or by 0.3 for an early metal's d and 0.7 for a metal's p."}, "notes": ["Our DFT code projects the states on free atoms' orbitals, made orthogonal by Löwdin's method, and our own script averages over energy, so counts and shares are approximate.", "A shell's centre is the mean energy of the middle 80% of its filled states, over all its element's atoms, and its marks are the means around their 10% and 90% points. Its count includes its share of the bonds, so a formally empty shell has one too.", "Energies are from the Fermi level, and states are counted down to −12 eV, or −17 for Sb 5s and Sb 5p. A shell may have gaps between its marks, so its centre is a mean and needn't be a level. Weight in a distant band can pull a mark far out, and the centre too.", "Densities of states are of both spins, and are converged to about 5%, except beside narrow peaks and in dips. Those at the Fermi level are averaged over about 0.1 eV, so beside a steep edge they take in its tail.", "The rest of the states lies in shells that aren't named, such as most elements' outer s, or in no orbital, as between the atoms. Most metals' empty p shells aren't projected on, so their neighbours' counts and shares take in part of that weight.", "These states are calculated without spin–orbit coupling, which would split Sb 5p."], "structure": {"cell": {"a": 6.201}, "sites": [["Mg", "4a", 0, 0, 0], ["Rh", "4c", 0.25, 0.25, 0.25], ["Sb", "4b", 0.5, 0.5, 0.5]], "relaxed_in": "r²SCAN", "starting_structure": "a calculated one, made by putting other elements into a structure from the Materials Project or the Crystallography Open Database and relaxing it with the learned potential PET-OMat"}, "values": {"filled_shells": {"Rh 4d": {"electrons_per_atom": 8.7, "centre_eV": -2.43, "lower_mark_eV": -4.2, "upper_mark_eV": -0.9}, "Sb 5s": {"electrons_per_atom": 1.7, "centre_eV": -9.94, "lower_mark_eV": -10.7, "upper_mark_eV": -5.9}, "Sb 5p": {"electrons_per_atom": 3.7, "centre_eV": -3.54, "lower_mark_eV": -5.3, "upper_mark_eV": -0.6}}, "states_at_the_fermi_level_per_eV_per_atom": 0.56, "mean_states_per_eV_per_atom_in_ranges_from_the_fermi_level": {"−1.5 to 0 eV": 0.59, "−0.3 to 0 eV": 0.6, "0 to 0.3 eV": 0.53, "0 to 1.5 eV": 0.37}, "shares_at_the_fermi_level_percent": {"Rh 4d": 42, "Sb 5p": 41, "Sb 5s": 3, "the rest": 14}, "states_at_the_fermi_level_per_eV_per_atom_of_its_element": {"Rh 4d": 0.7, "Sb 5s": 0.049, "Sb 5p": 0.68}}, "ground_state": {"method": "r²SCAN", "program": "our DFT code", "energy_above_hull_meV_per_atom": 31, "magnetic_order": "none"}, "notes_on_the_results": {"notes": ["Within 1.5 eV of the Fermi level the density of states, per eV and atom and averaged over about 0.1 eV, is highest (0.67) at −0.45 eV. Within 1.5 eV of the Fermi level it is lowest (0.17) at the upper end of that range."]}, "run_times": {"this_property": ["Our DFT code, r²SCAN single point with density of states (3 atoms, 10×10×10 k-mesh, 18×18×18 k-mesh for the density of states): 14 s on 4 vCPUs (AMD EPYC)."]}}